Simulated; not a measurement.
{"formula": "RbLi2H3", "space_group": "I4/mmm", "property": "electric field gradients and quadrupole couplings", "method": {"name": "r²SCAN", "program": "dft", "known_error": "In our tests on 74 crystals, 83 quadrupole couplings of various elements lay typically 10% from the measured ones, and within 25% four times in five, though small ones can be far off."}, "notes": ["The gradients are for atoms at rest. Vzz is the tensor's principal value of largest size. A coupling is the size of eQVzz/h, for the isotope's tabulated quadrupole moment Q (Stone, IAEA, INDC(NDS)-0833, 2021). A site's number counts its element's sites in the structure's order.", "Our tests had no ²H.", "The remaining notes are on the crystal's structure and ground state.", "The gap in r²SCAN is typically 20 to 30% too narrow, by our tests."], "values": {"sites": {"Rb": {"Vzz_1e21_V_per_m2": 5.92, "asymmetry": 0.0, "isotope": "87Rb", "quadrupole_coupling_size_MHz": 19.1, "highest_NQR_line_MHz": 9.55}, "Li": {"Vzz_1e21_V_per_m2": 0.042, "asymmetry": 0.0, "Vzz_axis": "along c (towards a neighbouring H)", "isotope": "7Li", "quadrupole_coupling_size_MHz": 0.041, "highest_NQR_line_MHz": 0.02}, "H1": {"Vzz_1e21_V_per_m2": 0.25, "asymmetry": 0.0, "isotope": "2H", "quadrupole_coupling_size_MHz": 0.017, "highest_NQR_line_MHz": 0.013}, "H2": {"Vzz_1e21_V_per_m2": -0.128, "asymmetry": 0.0, "isotope": "2H", "quadrupole_coupling_size_MHz": 0.0088, "highest_NQR_line_MHz": 0.0066}}}, "structure": {"cell": {"a": 3.97, "c": 10.093}, "sites": [["Rb", "2a", 0, 0, 0], ["Li", "4e", 0, 0, 0.3097], ["H", "2b", 0, 0, 0.5], ["H", "4d", 0, 0.5, 0.25]], "relaxed_in": "r²SCAN", "starting_structure": "a calculated one from the Alexandria database"}, "ground_state": {"method": "r²SCAN", "program": "dft", "energy_above_hull_meV_per_atom": 29, "magnetic_order": "none"}, "run_times": {"this_property": ["r²SCAN single point with electric field gradients (6 atoms, 512 k-points): 6 s on 4 vCPUs (Intel Xeon)."]}}